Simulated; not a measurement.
{"film": "amorphous InGaZnO₄ of low density (5.24 g/cm³)", "defect": "one H in an oxygen vacancy", "method": "Plane-wave PAW DFT in VASP 6.6.1, with the potentials In_d, Ga_d_GW, Zn, O and H, at 450 eV, in a periodic amorphous cell of about 72 metal atoms, made self-consistent at the one k-point (¼, ¼, ¼). Each run begins with a rough one in PBEsol, which in a charged cell gives a BRMIX warning, as it starts from neutral atoms. Every run is a single point at a structure that r²SCAN relaxed in our DFT code, in a cell that a learned potential had quenched. A defect's structure is a minimum from a search about one site. It needn't be the lowest there, nor its charge the stable one. The cell has one defect for about 100 O, and a uniform background cancels any charge. Its O are matched to the perfect film's by the least movement, which also names any vacant site, and a distance from the defect is from the nearest of that site and its H. r²SCAN and LAK are meta-GGAs, and HSE06 is a screened hybrid. A quadrupole coupling, as NMR sees it, is C_Q = eQV_zz/h, where V_zz is the largest principal value in size of the electric field gradient at the nucleus, with the atoms at rest and no spin. η is that tensor's asymmetry, from 0 to 1, and near 1 the sign of C_Q means little. Q is 2.85783 for ²H, −25.58 for ¹⁷O, 772 for ¹¹⁵In, 107 for ⁷¹Ga and 122 for ⁶⁷Zn, in mb (Pyykkö, Mol. Phys. 116, 1328, 2018), the last good to 8%. The cores are frozen, so their polarisation is left out. The atoms described are any H, any hydroxyl's O, the nearest metal to any H on metal and, where electrons are trapped, the nearby metal or pair of metals whose spheres gain most s electrons in r²SCAN. Beside an H, those must also match the metals that hold the electrons in our DFT code. If that leaves no O or no metal, the most changed one is added, which is that within 4 Å whose 1s level the defect moves most, up or down. In, Ga and Zn count as bonded to O within 2.65, 2.35 and 2.5 Å, and to H within 2.45, 2.2 and 2.25, and H to O within 1.3.", "film's_making": "The film is modelled by 8 cubic, periodic and stoichiometric cells of 168 atoms, with no surface and no hydrogen of their own. A learned potential cooled each from a melt, at 10 K/ps from 1,900 to 700 K, in a swollen box that it then released, which left it less dense, with wider voids. r²SCAN relaxed the cells to zero pressure, though a cube keeps a shear stress of about 1 GPa, and aged them: it put a vacancy (neutral, and +2) or a proton at each O, or a hydride beside each metal atom, relaxed, undid that and relaxed again, and kept any form that was over 0.04 eV lower with no O–O or metal–metal bond. A wider search can still find lower ones. A sputtered or ALD film isn't made so, and its structure may differ.", "known_errors": "Against PySCF's r²SCAN with all electrons in 11 small molecules, the gradients at In, Ga and Zn were on average 10 to 12% too small with the usual potentials, and 2 to 4% with semicore ones, which free the next s and p shells. With either they were about 4% too small at O, and 3% too large at H. In four cells of amorphous InGaZnO₄, semicore potentials raised In's by 10%, Ga's by 9% and Zn's by 4%. No value here is corrected for that. In five defects' cells with the usual potentials, a cutoff of 600 eV or four k-points moved an element's in r²SCAN by under 1% on average. No larger cell was tried, and no second code has repeated a film.", "lab_check": "Against seven measured couplings of Zn, Ga and O in crystalline oxides and hydroxides, r²SCAN's median miss was 20%, which misses our bar of 15%, LAK's 20% and HSE06's 18%. r²SCAN's were 20 to 26% too small at three Ga, 43% at the one Zn, and up to 17% too large at three O. With semicore potentials, which we tried afterwards, its median miss was 18%. We found none at In or H, or in a film.", "series": "Quadrupole couplings: single H atoms in oxygen vacancies in amorphous InGaZnO₄ of low density (5.24 g/cm³)", "cell": {"name": "cell 2, site 87", "atoms_with_no_defect": "In24 Ga24 Zn24 O96", "side_Å": 13.11, "film's_density_g/cm³": 5.24}, "charge": "−1", "hydrogen_is": "H on metal", "metals_about_the_vacant_site_in_the_perfect_film": "In2Zn", "atoms_within_4_Å_of_the_defect_or_described_below,_by_their_numbers_in_this_cell,_xyz_in_Å": "the vacant site: 0.61 3.75 1.78; H 167: 0.00 0.00 0.00; Zn 63: 0.85 0.04 -1.28; In 0: 0.20 3.68 0.27; In 3: -0.23 4.99 2.75; Zn 64: -0.14 2.02 2.83; O 127: -0.87 2.09 1.04; O 90: 0.09 3.45 4.09; In 1: -2.24 0.82 0.16; Zn 51: -0.98 -2.26 -0.05; O 104: 0.29 -2.04 1.45; O 102: -2.06 -0.99 -1.10; Zn 68: 3.09 4.11 1.30; Ga 28: 0.47 -0.69 2.66; O 101: 1.42 0.83 2.28; O 84: 3.08 3.05 3.04; O 136: 2.35 -1.33 -1.20; O 81: -1.67 1.76 -1.81; Ga 39: 1.83 -2.46 0.35; O 164: 2.88 2.81 -0.13; O 76: 2.81 5.96 1.52; O 88: 0.20 -0.87 -3.04; O 140: 1.40 1.52 -2.41; O 144: -2.39 4.70 2.41; O 124: -1.63 4.39 -0.65; O 133: 0.58 -3.22 -0.92; In 23: 2.08 3.40 4.86; O 158: -2.91 -0.71 1.73; O 132: -0.94 0.35 3.37; O 122: 0.88 4.19 -1.70; O 106: 0.25 -6.06 3.04; In 22: -1.73 0.17 -3.10; O 126: 2.21 5.46 4.52; Ga 34: 3.13 1.23 2.71; In 15: 1.32 -5.74 1.21; O 107: -0.42 -6.16 0.08; O 128: 3.17 -1.65 1.50", "about_this_form": ["A wider search in r²SCAN has since found a lower form at this site and charge.", "Its H is bonded as at charge +1, and metals nearby trap the two further electrons. Except in Ga-rich films with no In, such forms nearly always lie over their site's form at +1 in HSE06, even with the Fermi level at the conduction edge."], "nuclei": [{"nucleus": "²H of atom 167", "is": "an H on metal", "neighbours_(and_how_many_O_each_metal_has)": "Zn at 1.53 Å (3 O), In at 2.39 Å (6 O); nearest O at 2.49 and 2.52 Å", "C_Q_MHz": {"r²SCAN": 0.076, "LAK": 0.079, "HSE06": 0.077}, "η": {"r²SCAN": 0.12, "LAK": 0.13, "HSE06": 0.12}}, {"nucleus": "¹⁷O of atom 132", "is": "the most changed O within 4 Å", "neighbours_(and_how_many_O_each_metal_has)": "Ga at 1.78 Å (4 O), Ga at 1.89 Å (4 O), Zn at 1.93 Å (4 O)", "from_the_defect_Å": 3.51, "in_the_perfect_film": "Ga at 1.84 Å (4 O), Ga at 1.94 Å (4 O), Zn at 1.97 Å (4 O)", "moved_from_there_Å": 0.59, "in_the_perfect_film_in_r²SCAN": {"C_Q_MHz": 4.46, "η": 0.42}, "C_Q_MHz": {"r²SCAN": 5.18, "LAK": 4.91, "HSE06": 5.34}, "η": {"r²SCAN": 0.46, "LAK": 0.46, "HSE06": 0.48}}, {"nucleus": "⁶⁷Zn of atom 63", "is": "the nearest metal to an H on metal", "neighbours": "O at 1.95, 2.03 and 2.09 Å; H at 1.53 Å; nearest metal Zn at 2.96 Å", "from_the_defect_Å": 1.53, "in_the_perfect_film": "O at 2.00, 2.00, 2.07, 2.11 and 2.18 Å; nearest metal Zn at 2.95 Å", "moved_from_there_Å": 1.32, "in_the_perfect_film_in_r²SCAN": {"C_Q_MHz": -20.2, "η": 0.94}, "C_Q_MHz": {"r²SCAN": -33.2, "LAK": -33.4, "HSE06": -34.5}, "η": {"r²SCAN": 0.62, "LAK": 0.63, "HSE06": 0.59}}, {"nucleus": "¹¹⁵In of atom 0", "is": "a metal with a share of the trapped electrons", "neighbours": "O at 2.06, 2.14 and 2.17 Å; nearest metal In at 2.84 Å", "from_the_defect_Å": 1.57, "in_the_perfect_film": "O at 2.04, 2.08, 2.13, 2.19 and 2.28 Å; nearest metal Ga at 3.04 Å", "moved_from_there_Å": 0.83, "s_electrons_gained_in_r²SCAN": 0.14, "in_the_perfect_film_in_r²SCAN": {"C_Q_MHz": 152, "η": 0.72}, "C_Q_MHz": {"r²SCAN": 294, "LAK": 299, "HSE06": 315}, "η": {"r²SCAN": 0.3, "LAK": 0.3, "HSE06": 0.29}}, {"nucleus": "¹¹⁵In of atom 3", "is": "a metal with a share of the trapped electrons", "neighbours": "O at 2.07, 2.13 and 2.21 Å; nearest metal In at 2.84 Å", "from_the_defect_Å": 1.78, "in_the_perfect_film": "O at 2.10, 2.10, 2.14, 2.25, 2.42 and 2.50 Å; nearest metal Zn at 2.89 Å", "moved_from_there_Å": 0.46, "s_electrons_gained_in_r²SCAN": 0.13, "in_the_perfect_film_in_r²SCAN": {"C_Q_MHz": -246, "η": 0.35}, "C_Q_MHz": {"r²SCAN": 201, "LAK": 205, "HSE06": 214}, "η": {"r²SCAN": 0.83, "LAK": 0.68, "HSE06": 0.78}}], "other_atoms_within_4_Å": {"columns": "the atom (and its neighbours), its distance from the defect in Å, C_Q in MHz in the perfect film in r²SCAN, the same here in r²SCAN, LAK and HSE06, and η here in r²SCAN", "rows": ["Zn 64 (4 O) 2.16 26.1 -19.6 -19.9 -20.6 0.97", "O 127 (In2Zn) 2.34 4.60 5.96 5.62 6.17 0.73", "O 90 (In2Zn, was In2Zn2) 2.39 -1.82 3.57 3.32 3.70 0.43", "In 1 (6 O and 1 H, was 5 O) 2.39 254 -229 -229 -243 0.68", "Zn 51 (4 O) 2.46 25.6 20.2 20.7 20.7 0.74", "O 104 (Ga2Zn) 2.52 5.00 4.87 4.58 5.02 0.63", "O 102 (In3Zn, was In2Zn2) 2.54 2.24 1.87 1.77 1.91 0.58", "Zn 68 (4 O, was 5 O) 2.55 -13.3 -21.0 -21.4 -22.1 0.39", "Ga 28 (4 O) 2.79 20.5 20.5 20.6 21.1 0.67", "O 101 (Ga2Zn) 2.81 4.34 4.35 4.09 4.47 0.91", "O 84 (InGaZn) 2.86 4.40 4.88 4.46 5.10 0.22", "O 136 (InGa2Zn, was InGa2) 2.95 4.28 -3.34 -3.12 -3.49 0.58", "O 81 (In3Zn, was In2Zn2) 3.03 -1.87 2.18 2.03 2.34 0.70", "Ga 39 (5 O) 3.09 13.7 12.4 12.5 12.8 0.80", "O 164 (Ga2Zn, was InGa2Zn) 3.11 4.67 4.29 3.96 4.49 0.69", "O 76 (In2Zn) 3.13 5.29 5.58 5.14 5.77 0.69", "O 88 (In2Zn2, was InGaZn2) 3.17 1.70 2.38 2.26 2.46 0.83", "O 140 (InGaZn2) 3.17 -3.64 3.12 2.96 3.26 0.55", "O 144 (In2Ga) 3.21 3.97 3.81 3.48 4.07 0.19", "O 124 (In3Zn) 3.37 2.23 -3.48 -3.28 -3.68 0.96", "O 133 (InGaZn) 3.40 -3.78 -4.34 -4.07 -4.51 0.76", "In 23 (5 O) 3.43 -101 105 102 110 0.08", "O 158 (InGa2) 3.47 3.73 4.53 4.20 4.74 0.58", "O 122 (In3) 3.52 1.96 1.96 1.73 2.05 0.91", "O 106 (In4) 3.55 3.12 2.52 2.38 2.64 0.28", "In 22 (5 O) 3.56 -241 -398 -394 -420 0.40", "O 126 (In3, was In4) 3.60 3.15 4.84 4.47 5.11 0.44", "Ga 34 (4 O) 3.68 -6.2 -7.6 -7.6 -7.8 0.90", "In 15 (4 O) 3.73 272 267 260 282 0.70", "O 107 (In2Ga) 3.76 6.34 6.53 6.16 6.78 0.36", "O 128 (Ga2Zn) 3.87 4.02 -3.90 -3.68 -4.07 0.95"]}, "run_times": ["r²SCAN ground state, with core levels and field gradients, in VASP, 2 runs (168 atoms): 740 to 1,088 s each on 16 vCPUs (AMD EPYC, Intel Xeon).", "LAK ground state, with core levels and field gradients, in VASP (168 atoms): 823 s on 16 vCPUs (AMD EPYC).", "HSE06 ground state, with core levels and field gradients, in VASP (168 atoms): 3,037 s on 16 vCPUs (Intel Xeon)."]}